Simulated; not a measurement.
{"formula": "Sr2Pd6GaSn", "space_group": "C2/m", "property": "Mössbauer parameters", "of": {"nucleus": "119Sn"}, "method": {"name": "r²SCAN", "program": "dft", "known_error": "In our tests its isomer shifts missed 27 measured ones by 0.12 mm/s on average, and its splittings were typically a quarter off, and too large for tin(II)."}, "notes": ["The parameters are for atoms at rest. Velocities are for the γ ray of 23.87 keV. The splitting has the sign of eQVzz, for the excited level's tabulated quadrupole moment Q of −132 mb (Stone, IAEA, INDC(NDS)-0833, 2021).", "The isomer shift is against CaSnO₃ or SnO₂, from the density at the nucleus by a straight line that is fitted to the measured shifts of 27 sites. How well it ranks similar crystals hasn't been tested.", "Spin–orbit coupling is left out, which can move the gradients at and beside Sn. In our tests it moved some heavy elements' by next to nothing, and Bi's in Bi₂Se₃ by over half."], "structure": {"cell": {"a": 12.252, "b": 5.607, "c": 8.577, "beta": 132.32}, "sites": [["Sr", "4i", 0.2531, 0, 0.7141], ["Pd", "4i", 0.2468, 0, 0.1009], ["Pd", "8j", 0.0131, 0.2463, 0.7691], ["Ga", "2a", 0, 0, 0], ["Sn", "2d", 0, 0.5, 0.5]], "relaxed_in": "r²SCAN", "starting_structure": "a calculated one from the Alexandria database"}, "values": {"sites": {"Sn": {"isomer_shift_mm_per_s": 1.73, "quadrupole_splitting_mm_per_s": 1.81, "Vzz_1e21_V_per_m2": -21.8, "asymmetry": 0.06, "Vzz_axis": "at 37° to its shortest bond (to Pd)"}}}, "ground_state": {"method": "r²SCAN", "program": "dft", "energy_above_hull_meV_per_atom": 79, "magnetic_order": "none"}, "notes_on_the_results": {"notes": ["By Löwdin's projections, Sn's valence shell holds 1.32 s and 2.79 p electrons, of which the p orbital along the axis of Vzz holds 1.05 electrons, and the two across it 0.87 each on average. These counts move charge from anions to cations, so they compare only between sites with like neighbours, and to about 0.03 electron. In our tests an imbalance of under 0.2 electron followed the gradient poorly. In a few test crystals an s electron was worth about +3.6 mm/s of shift, and a p electron −0.4."]}, "run_times": {"this_property": ["r²SCAN single point with electric field gradients, 2 runs (10 atoms): 15 s (900 k-points) and 28 s (2,025 k-points) on 16 vCPUs (AMD EPYC).", "r²SCAN single point (10 atoms, 384 k-points): 11 s on 16 vCPUs (AMD EPYC).", "Together these used 14 vCPU-minutes."]}}